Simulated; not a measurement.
{"formula": "Ti10CrBi4Sb", "space_group": "I422", "property": "Bader charges", "method": {"name": "r²SCAN, with Bader's analysis of the density", "program": "our DFT code", "known_error": "In our tests on over 100 crystals, our DFT code's and VASP's mean charges of an element differed by 0.01 e in the median, and by about 0.3 e at most, in perchlorates, where our DFT code's match a calculation with all the electrons."}, "notes": ["Sites are numbered by element in the order of the structure's list, and are given only where an element's atoms differ by 0.05 e or more.", "A Bader charge is not an oxidation state: in a salt it's usually smaller, and in an alloy it also counts how the atoms share the space.", "Our own script averages the atoms' charges, and gives any maximum of the density on a bond between two like atoms of a non-metal or metalloid to those atoms.", "Electrons between the atoms, as in an electride, count as an atom's unless the density has a maximum there.", "The values leave out spin–orbit coupling.", "The remaining notes are on the crystal's structure and ground state.", "r²SCAN puts the magnetic metals Cr, Fe and Co too low in energy beside many of their compounds, so one that has been made can seem unstable, most of all where that element is among its competing phases.", "r²SCAN can give a metal moments that are too large, or that the real one lacks, and can choose the wrong order."], "structure": {"cell": {"a": 10.69, "c": 5.338}, "sites": [["Ti", "4c", 0, 0.5, 0], ["Ti", "16k", 0.0733, 0.2151, 0.7647], ["Cr", "2a", 0, 0, 0], ["Bi", "8j", 0.3358, 0.8358, 0.25], ["Sb", "2b", 0, 0, 0.5]], "relaxed_in": "r²SCAN", "starting_structure": "a calculated one, made by putting other elements into a structure from the Materials Project or the Crystallography Open Database and relaxing it with the learned potential PET-OMat"}, "values": {"mean_charges_e": {"Ti": 0.91, "Cr": -1.0, "Bi": -1.57, "Sb": -1.8}, "charges_of_unlike_sites_e": {"Ti1": 0.76, "Ti2": 0.94}, "mean_basin_volumes_Å3": {"Ti": 13.6, "Cr": 19.0, "Bi": 30.6, "Sb": 27.8}}, "ground_state": {"method": "r²SCAN", "program": "our DFT code", "energy_above_hull_meV_per_atom": 49, "magnetic_order": "antiferromagnetic"}, "run_times": {"this_property": ["Our DFT code, r²SCAN single point with Bader charges (32 atoms, 160 k-points, spin-polarised): 3.6 min on 16 vCPUs (AMD EPYC)."]}}